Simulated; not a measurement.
{"formula": "Li2CuMgF6", "space_group": "P1", "property": "refractive index and optical absorption", "method": {"name": "r²SCAN by independent particles, moved to HSE06's gap, without excitons, local fields, phonons or spin–orbit coupling", "program": "dft", "known_error": "We have no test on magnets, and in our tests on 54 other crystals with direct gaps over 1.2 eV, it missed the refractive index measured below the gap by 3% on average."}, "notes": ["The onsets share the error of HSE06's gap. In our tests on 44 magnetic insulators of 3d metals, HSE06 missed the measured gap, mostly an edge of absorption, by 0.7 eV on average, and was usually too wide.", "Coordinates of k are in the reciprocal axes of the conventional cell.", "The remaining notes are on the crystal's structure and ground state.", "r²SCAN can choose the wrong magnetic order, or give one to a crystal that really has none."], "caution": "Some of these results are doubtful; see the notes after them.", "values": {"refractive_index_at_long_wavelengths": 1.41, "electronic_permittivity": 1.98, "refractive_index_at_589_nm": 1.41, "refractive_index_at_589_nm_by_polarisation": {"at 63° from a": 1.39, "at 8° from c": 1.42, "at 28° from a": 1.43}, "birefringence_at_long_wavelengths": 0.036, "birefringence_at_589_nm": 0.038, "abbe_number": 100, "onset_of_direct_absorption_at_1_per_μm_eV": 4.89, "onset_above_band_gap_eV": 0.03, "onset_of_direct_absorption_at_10_per_μm_eV": 7.78, "direct_absorption_at_589_nm_per_μm": 0, "efficiency_of_an_ideal_solar_cell_0.5_μm_thick_by_direct_absorption_percent": 0.0}, "structure": {"cell": {"a": 4.931, "b": 5.063, "c": 5.296, "alpha": 63.79, "beta": 89.76, "gamma": 61.97}, "sites": [["Li", "1a", 0, 0, 0], ["Li", "1a", 0.4949, 0.9857, 0.5051], ["Cu", "1a", 0.7153, 0.5604, 0.1238], ["Mg", "1a", 0.2126, 0.5594, 0.622], ["F", "1a", 0.1367, 0.0201, 0.3415], ["F", "1a", 0.2874, 0.0963, 0.8058], ["F", "1a", 0.456, 0.424, 0.3501], ["F", "1a", 0.608, 0.4399, 0.8535], ["F", "1a", 0.8115, 0.7345, 0.3437], ["F", "1a", 0.9346, 0.7354, 0.8515]], "relaxed_in": "r²SCAN", "starting_structure": "a calculated one from the Alexandria database"}, "ground_state": {"method": "r²SCAN", "program": "dft", "energy_above_hull_meV_per_atom": 26, "magnetic_order": "ferromagnetic", "kind_of_order_is_decided_in_this_method": false}, "notes_on_the_results": {"notes": ["Every transition is moved up by 3.46 eV, which makes the least direct gap 4.87 eV, as in HSE06. That is also its band gap, to within 0.02 eV.", "The transition across r²SCAN's least direct gap, at the zone-boundary point k = (0, 0.5, 0.5), is forbidden or nearly so: its Kane energy 2|p|²/m is under 0.01 eV. No transition at that point up to 3.0 eV higher has a mean Kane energy of 1 eV.", "Some polarisation reaches 1 per μm at 4.87 eV, and each has done so by 7.77 eV. But they don't all reach it at once until 9.40 eV.", "Up to 12 eV, the mean ε₂, smoothed by 0.1 eV, has peaks of 0.51 at 7.9 eV, 0.60 at 8.5 eV and 0.64 at 9.7 eV.", "The shift exceeds the gap that it corrects, so the strength of the absorption near the edge is uncertain. Where that absorption is strong, the index is uncertain too, even at long wavelengths. In a magnet one shift for all transitions is crude, and those within an ion's own shell, which colour many such crystals, are missing.", "The remaining notes are on the crystal's structure and ground state.", "The magnetic order is undecided, since the lowest states are too close to rank with confidence.", "The gap depends on the order: in r²SCAN and on the same k-points, another state, with opposed spins and no net moment, has a gap that is 0.05 eV wider.", "Without a U, the gap in r²SCAN of a compound with moments on an open d shell can be several times too narrow."]}, "run_times": {"this_property": ["HSE06 single point with band energies (10 atoms, 80 k-points, bands at 5 k-points, spin-polarised): 25 s on 16 vCPUs (AMD EPYC).", "r²SCAN single point with independent-particle optics (10 atoms, 384 k-points, 192-point k-mesh for the optics, 65 bands, k·p interpolation between the k-points, spin-polarised): 38 s on 16 vCPUs (Intel Xeon).", "r²SCAN single point with independent-particle optics (10 atoms, 384 k-points, 1 k-point for the optics, 13 empty bands, spin-polarised): 48 s on 16 vCPUs (Intel Xeon).", "Together these used 30 vCPU-minutes."]}}